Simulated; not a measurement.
{"formula": "CoAuS2", "space_group": "R-3m", "property": "Mössbauer parameters", "of": {"nucleus": "197Au"}, "method": {"name": "r²SCAN", "program": "dft", "known_error": "Those of linear gold(I) were 11 to 38% too small, and those of square-planar gold(III) up to 1.9 mm/s off, most of all where the measured one is near zero."}, "notes": ["Spin–orbit coupling is left out, which can move the gradients at and beside Au. In our tests it moved some heavy elements' by next to nothing, and Bi's in Bi₂Se₃ by over half.", "The remaining notes are on the crystal's structure and ground state.", "With spin–orbit coupling a gap in r²SCAN is usually too narrow, so it needn't be nearer the real one than the gap without."], "structure": {"cell": {"a": 3.358, "c": 20.704}, "sites": [["Co", "3a", 0, 0, 0], ["Au", "3b", 0, 0, 0.5], ["S", "6c", 0, 0, 0.3883]], "relaxed_in": "r²SCAN", "starting_structure": "a guess, made by putting other elements into a known structure and scaling its cell"}, "values": {"sites": {"Au": {"isomer_shift_mm_per_s": null, "quadrupole_splitting_mm_per_s": -4.84, "Vzz_1e21_V_per_m2": -45.6, "asymmetry": 0, "Vzz_axis": "along c (towards a neighbouring S)"}}}, "ground_state": {"method": "r²SCAN", "program": "dft", "energy_above_hull_meV_per_atom": 0, "magnetic_order": "none"}, "notes_on_the_results": {"notes": ["The parameters are for atoms at rest. Velocities are for the γ ray of 77.3 keV. The splitting has the sign of eQVzz, for the ground level's tabulated quadrupole moment Q of +547 mb (Stone, IAEA, INDC(NDS)-0833, 2021).", "At Au the isomer shift comes out as +2.13 mm/s.", "By Löwdin's projections in the DFT code, Au's d orbitals hold 9.66 electrons, and dxy + dx²−y² − (dxz + dyz)/2 − dz² is +0.25, with z along the axis of Vzz. These counts move charge from anions to cations, so they compare only between sites with like neighbours, and to about 0.03 electron. A positive imbalance makes Vzz more positive, but uneven p orbitals, which aren't counted, often outweigh it.", "The isomer shift is against a source in Pt, from the density at the nucleus by a straight line that is fitted to the measured shifts of 12 sites. It misses those by nearly a fifth of their range, so the shift isn't given as a value.", "The remaining notes are on the crystal's structure and ground state.", "The crystal's relaxation began in space group P2_1/m with 8 atoms in the primitive cell, and ended within 0.03 Å of the higher symmetry of space group R-3m.", "At its size, the gap in r²SCAN is typically 20 to 40% too narrow, by our tests, and can be under half the real one."]}, "run_times": {"this_property": ["r²SCAN single point with electric field gradients (4 atoms, 722 k-points): 15 s on 4 vCPUs (Intel Xeon).", "r²SCAN single point (4 atoms, 722 k-points): 13 s on 4 vCPUs (Intel Xeon).", "Together these used 1.9 vCPU-minutes."]}}